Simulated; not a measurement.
{"formula": "HfZrSb", "space_group": "P4/nmm", "property": "relaxed structure and formation energy", "method": {"name": "r²SCAN", "program": "dft", "known_error": "On compounds other than oxides and halides in our tests, it missed measured formation enthalpies by 0.06 eV per atom and volumes by 1.6% on average. Its competing phases and elements may have used any of our builds. Put on one zero, their energies agreed within 0.13 meV per atom in nine of ten, but about one magnetic run in fifty ended in another state."}, "notes": ["A learned potential took the relaxation's first steps, and DFT finished it. No distortion of lower symmetry was looked for, except any that an order of spins or orbitals brings, so the crystal may be unstable against one.", "The values with spin–orbit coupling rest on a further run, with no atom moved. All the others leave it out.", "The hull is built from a list of measured and predicted phases of these elements, in the same method. Most of those were relaxed by a learned potential and then loosely by DFT, which in a few left the potential's cell as it was.", "In our tests the cohesive energies of 22 transition metals missed by 0.4 eV per atom on average, and a compound carries its elements' errors in proportion.", "The states at the Fermi level are averaged over about 0.1 eV.", "The formation energy is relative to hcp Hf, ω-Zr (lower in r²SCAN than its usual form) and rhombohedral Sb."], "values": {"formation_energy_eV_per_atom": -0.635, "energy_above_hull_meV_per_atom": 15, "cohesive_energy_eV_per_atom": 5.5, "band_gap_eV": 0.0, "states_at_fermi_level_per_eV_per_atom": 0.64, "unenhanced_sommerfeld_coefficient_mJ_per_K2_per_mol_of_atoms": 1.51, "density_g_per_cm3": 9.72, "volume_Å3_per_atom": 22.3, "magnetic_order": "none", "formation_energy_with_spin_orbit_eV_per_atom": -0.633, "band_gap_with_spin_orbit_eV": 0.0, "states_at_fermi_level_with_spin_orbit_per_eV_per_atom": 0.64, "dimensions_of_bonding": 3, "is_polar": false, "nearest_neighbours_Å": {"Hf–Hf": 2.88, "Zr–Sb": 2.95}, "neighbours": {"Hf": "4 Hf at 2.88 Å, 4 Sb at 2.98 Å and 4 Zr at 3.57 Å", "Zr": "5 Sb (1 at 2.95 and 4 at 2.98 Å), 4 Hf at 3.57 Å and 4 Zr at 3.62 Å", "Sb": "5 Zr (1 at 2.95 and 4 at 2.98 Å) and 4 Hf at 2.98 Å"}, "lowest_mixture_of_other_formulas": [{"formula": "Zr10Sb7", "space_group": "P-31m", "share_of_atoms": 0.472, "formation_energy_eV_per_atom": -0.831, "structure_is_from": "our own calculations"}, {"formula": "Hf3Sb", "space_group": "I-4", "share_of_atoms": 0.444, "formation_energy_eV_per_atom": -0.439, "structure_is_from": "the Materials Project"}, {"formula": "Zr2Sb", "space_group": "I4/mmm", "share_of_atoms": 0.083, "formation_energy_eV_per_atom": -0.745, "structure_is_from": "the Materials Project"}], "energy_above_that_mixture_meV_per_atom": 15}, "structure": {"origin_choice": 2, "cell": {"a": 4.079, "c": 8.041}, "sites": [["Hf", "2a", 0.75, 0.25, 0], ["Zr", "2c", 0.25, 0.25, 0.3636], ["Sb", "2c", 0.25, 0.25, 0.7301]], "relaxed_in": "r²SCAN", "before_relaxation": {"source": "a calculated one from the Alexandria database", "space_group": "P4/nmm", "origin_choice": 2, "cell": {"a": 4.094, "c": 8.06}, "sites": [["Hf", "2a", 0.75, 0.25, 0], ["Zr", "2c", 0.25, 0.25, 0.3628], ["Sb", "2c", 0.25, 0.25, 0.7291]]}}, "notes_on_the_results": {"notes": ["Another structure of this formula, one from Alexandria in space group Pnma, lies 11 meV per atom below the crystal. That structure has a formation energy of −0.646 eV per atom and 22.3 Å³ per atom, and is listed with 12 atoms in its primitive cell. On its own mesh of k-points, that structure's gap is zero in r²SCAN.", "Weak moments appear on a coarse mesh of k-points, but not on the finest."]}, "run_times": {"relaxation_and_ground_state": ["The learned potential PET-MAD, first guess at the structure, which DFT may not use (6 atoms): 12 s on 4 vCPUs (AMD EPYC).", "r²SCAN single point, 13 runs: from 5 s (6 atoms, 216 k-points, light settings) to 30 s (12 atoms, 144 k-points, spin-polarised, light settings) on 4 vCPUs, summing to 3.1 min.", "r²SCAN single point (12 atoms, 108 k-points, spin-polarised, light settings): 12 s on 16 vCPUs (AMD EPYC).", "r²SCAN relaxation (6 atoms, 294 k-points, spin-polarised, 6 steps): 14 s on 16 vCPUs (AMD EPYC).", "r²SCAN single point with band energies (6 atoms, 384 k-points, bands at 160 k-points): 17 s on 4 vCPUs (AMD EPYC).", "r²SCAN single point with density of states (6 atoms, 128 k-points, 1,024-point k-mesh for the density of states): 10 s on 4 vCPUs (AMD EPYC).", "r²SCAN+SOC single point with density of states (6 atoms, 128 k-points, 1,024-point k-mesh for the density of states): 12 s on 16 vCPUs (AMD EPYC).", "Together these used 25 vCPU-minutes."]}}